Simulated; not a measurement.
{"formula": "SrPuIrO6", "space_group": "P-31c", "property": "Bader charges", "method": {"name": "r²SCAN+U (U = 1 eV on Pu), with Bader's analysis of the density", "program": "our DFT code", "known_error": "In our tests on over 100 crystals, our DFT code's and VASP's mean charges of an element differed by 0.01 e in the median, and by about 0.3 e at most, in perchlorates, where our DFT code's match a calculation with all the electrons."}, "notes": ["A Bader charge is not an oxidation state: in a salt it's usually smaller, and in an alloy it also counts how the atoms share the space.", "Our own script averages the atoms' charges, and gives any maximum of the density on a bond between two like atoms of a non-metal or metalloid to those atoms.", "The values leave out spin–orbit coupling.", "The remaining notes are on the crystal's structure and ground state.", "The ground state's band edges weren't searched for again with spin–orbit coupling, so its gap with that may be too wide. The ground state's two gaps alone don't show whether spin–orbit coupling has inverted the bands.", "With spin–orbit coupling a gap in r²SCAN+U is usually too narrow, unless the bands are inverted, so it needn't be nearer the real one than the gap without.", "The magnetic orders were compared without spin–orbit coupling, which is strong on Ir, and can change which is lowest.", "r²SCAN+U can choose the wrong magnetic order, or give one to a crystal that really has none."], "caution": "The crystal's structure or ground state is in some doubt; see the notes after the results.", "values": {"mean_charges_e": {"Sr": 1.7, "Pu": 2.56, "Ir": 2.06, "O": -1.05}, "mean_basin_volumes_Å3": {"Sr": 17.8, "Pu": 15.4, "Ir": 11.4, "O": 15.4}}, "structure": {"cell": {"a": 5.433, "c": 10.694}, "sites": [["Sr", "2b", 0, 0, 0], ["Pu", "2c", "1/3", "2/3", 0.25], ["Ir", "2d", "2/3", "1/3", 0.25], ["O", "12i", 0.026, 0.3765, 0.6469]], "relaxed_in": "r²SCAN+U (U = 1 eV on Pu)", "starting_structure": "a calculated one from the Alexandria database"}, "ground_state": {"method": "r²SCAN+U", "program": "our DFT code", "energy_above_hull_meV_per_atom": 83, "magnetic_order": "antiferromagnetic"}, "notes_on_the_results": {"notes": ["The remaining notes are on the crystal's structure and ground state.", "The ground state's moments on plutonium are the spins alone, without the orbital moments that spin–orbit coupling brings. The real moments on plutonium, and their order, may be quite different, or they may vanish.", "In its magnetic order, a distortion strains the crystal by up to 0.7% and shifts atoms by up to 0.04 Å, which is averaged out in the structure that is given.", "The crystal has moments on Ir, which has no U, and in our tests on such compounds the gap in r²SCAN+U was typically a third of HSE06's."]}, "run_times": {"this_property": ["Our DFT code, r²SCAN+U single point with Bader charges (36 atoms, 72 k-points, spin-polarised): 2.5 min on 16 vCPUs (Intel Xeon)."]}}